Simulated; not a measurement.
{"formula": "Ba3Mg2Bi4", "space_group": "C2/m", "property": "Bader charges", "method": {"name": "r²SCAN+rVV10, with Bader's analysis of the density", "program": "our DFT code", "known_error": "In our tests on over 100 crystals, our DFT code's and VASP's mean charges of an element differed by 0.01 e in the median, and by about 0.3 e at most, in perchlorates, where our DFT code's match a calculation with all the electrons."}, "notes": ["Sites are numbered by element in the order of the structure's list, and are given only where an element's atoms differ by 0.05 e or more.", "A Bader charge is not an oxidation state: in a salt it's usually smaller, and in an alloy it also counts how the atoms share the space.", "Our own script averages the atoms' charges, and gives any maximum of the density on a bond between two like atoms of a non-metal or metalloid to those atoms.", "Electrons between the atoms, as in an electride, count as an atom's unless the density has a maximum there.", "The values leave out spin–orbit coupling."], "structure": {"cell": {"a": 18.248, "b": 4.928, "c": 7.963, "beta": 111.98}, "sites": [["Ba", "2a", 0, 0, 0], ["Ba", "4i", 0.1395, 0, 0.5772], ["Mg", "4i", 0.323, 0, 0.0231], ["Bi", "4i", 0.2077, 0, 0.2002], ["Bi", "4i", 0.4918, 0, 0.3048]], "relaxed_in": "r²SCAN+rVV10", "starting_structure": "a calculated one, made by putting other elements into a structure from the Materials Project or the Crystallography Open Database and relaxing it with the learned potential PET-OMat"}, "values": {"mean_charges_e": {"Ba": 1.28, "Mg": 1.46, "Bi": -1.69}, "charges_of_unlike_sites_e": {"Ba1": 1.23, "Ba2": 1.3, "Bi1": -2.06, "Bi2": -1.32}, "mean_basin_volumes_Å3": {"Ba": 30.5, "Mg": 9.0, "Bi": 55.6}}, "ground_state": {"method": "r²SCAN+rVV10", "program": "our DFT code", "energy_above_hull_meV_per_atom": 5, "magnetic_order": "none"}, "run_times": {"this_property": ["Our DFT code, r²SCAN+rVV10 single point with Bader charges (9 atoms, 300 k-points): 17 s on 16 vCPUs (AMD EPYC)."]}}